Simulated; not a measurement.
{"formula": "CsHgSiTe3", "space_group": "C2/m", "property": "electric field gradients and quadrupole couplings", "method": {"name": "r²SCAN+rVV10", "program": "dft", "known_error": "These runs use's own PAW data, which differ from the ground state's."}, "notes": ["The gradients are for atoms at rest. Vzz is the tensor's principal value of largest size. A coupling is the size of eQVzz/h, for the isotope's tabulated quadrupole moment Q (Stone, IAEA, INDC(NDS)-0833, 2021). A site's number counts its element's sites in the structure's order.", "Spin–orbit coupling is left out, which can move the gradients at and beside Hg and Te. In our tests it moved some heavy elements' by next to nothing, and Bi's in Bi₂Se₃ by over half.", "We haven't compared a gradient at Hg with measurement, so the known error doesn't cover it.", "The remaining notes are on the crystal's structure and ground state.", "Without spin–orbit coupling, a narrow gap in r²SCAN+rVV10 of a compound of Sb, Te, Hg or Tl can be too wide as well as too narrow."], "caution": "The crystal's structure or ground state is in some doubt; see the notes after the results.", "values": {"sites": {"Cs": {"Vzz_1e21_V_per_m2": 5.08, "asymmetry": 0.28, "isotope": "133Cs", "quadrupole_coupling_size_MHz": 0.421, "highest_NQR_line_MHz": 0.09}, "Hg": {"Vzz_1e21_V_per_m2": -45.7, "asymmetry": 0.23, "Vzz_axis": "towards a neighbouring Te", "isotope": "201Hg", "quadrupole_coupling_size_MHz": 427, "highest_NQR_line_MHz": 215}, "Si": {"Vzz_1e21_V_per_m2": -2.97, "asymmetry": 0.21}, "Te1": {"Vzz_1e21_V_per_m2": 41.1, "asymmetry": 0.6}, "Te2": {"Vzz_1e21_V_per_m2": -57.2, "asymmetry": 0.41}}}, "structure": {"cell": {"a": 13.335, "b": 8.247, "c": 8.334, "beta": 104.23}, "sites": [["Cs", "4i", 0.1573, 0, 0.7388], ["Hg", "4g", 0, 0.2786, 0], ["Si", "4i", 0.4908, 0, 0.6361], ["Te", "4i", 0.3405, 0, 0.1561], ["Te", "8j", 0.1077, 0.2467, 0.3212]], "relaxed_in": "r²SCAN+rVV10", "starting_structure": "a calculated one from the Alexandria database"}, "ground_state": {"method": "r²SCAN+rVV10", "program": "dft", "energy_above_hull_meV_per_atom": 45, "magnetic_order": "none"}, "notes_on_the_results": {"notes": ["The remaining notes are on the crystal's structure and ground state.", "The crystal lies 45 meV per atom above another structure of this formula, one from our own calculations in space group P-1."]}, "run_times": {"this_property": ["r²SCAN+rVV10 single point with electric field gradients (12 atoms, 100 k-points): 23 s on 4 vCPUs (Intel Xeon)."]}}